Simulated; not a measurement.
{"formula": "C8F8", "space_group": "I4_1/a", "property": "band gap", "method": {"name": "HSE06, without phonons or spin–orbit coupling, but for the values that name the coupling", "program": "dft", "known_error": "In our tests on crystals of molecules or rare-gas atoms, HSE06's gap was 2 to 4.6 eV narrower than our G₀W₀'s and 3.8 narrower than one measured band gap, though 0.3 above one edge of absorption."}, "notes": ["HSE06's band edges were sought on its k-mesh, at points where the ground state's bands lie at or near their edges, and where its own levels pointed to a narrower gap. So a place that symmetry doesn't fix is usually taken from those bands, and is only rough.", "Coordinates of k are in the reciprocal axes of the conventional cell."], "structure": {"origin_choice": 2, "cell": {"a": 8.367, "c": 21.547}, "sites": [["C", "16f", 0.0244, 0.159, 0.2197], ["C", "16f", 0.0249, 0.1702, 0.3982], ["C", "16f", 0.0255, 0.1706, 0.2892], ["C", "16f", 0.0523, 0.0872, 0.3433], ["F", "16f", 0.0458, 0.0989, 0.4525], ["F", "16f", 0.0882, 0.4383, 0.195], ["F", "16f", 0.1015, 0.4367, 0.6549], ["F", "16f", 0.1237, 0.4133, 0.0595]], "relaxed_in": "r²SCAN+rVV10", "starting_structure": "a measured one from the Crystallography Open Database"}, "values": {"band_gap_eV": 5.55, "gap_type": "indirect", "valence_top_at": "Γ", "conduction_bottom_at": "near k = (0.33, 0.53, 0)", "least_direct_gap_eV": 5.59, "least_direct_gap_at": "Γ", "band_gap_with_spin_orbit_eV": 5.55}, "measured": ["Measured on CF (fluorographene): optical gap 3.1 eV (fluorinated graphene paper, approximate, optical transmission).", "Measured on CF (fluorographene): optical gap 3.8 eV (298 K, sheets dispersed in acetone, band-to-band emission peak, photoluminescence)."], "ground_state": {"method": "r²SCAN+rVV10", "program": "dft", "energy_above_hull_meV_per_atom": 330, "band_gap_eV": 4.66, "magnetic_order": "none"}, "notes_on_the_results": {"notes": ["Spin–orbit coupling doesn't change the gap in r²SCAN on this structure, and so is taken not to change HSE06's.", "The remaining notes are on the crystal's structure and ground state.", "Its volume ends 7% smaller than in the measured structure from which it began. The calculation leaves out thermal and zero-point expansion."]}, "run_times": {"this_property": ["HSE06 single point with band energies (64 atoms, 9 k-points, bands at 5 k-points): 31 s on 16 vCPUs (AMD EPYC).", "r²SCAN single point (64 atoms, 16 k-points): 17 s on 4 vCPUs (Intel Xeon 6975P-C).", "r²SCAN single point (64 atoms, 75 k-points): 16 s on 16 vCPUs (Intel Xeon).", "r²SCAN single point with band energies, 2 runs (64 atoms, 16 k-points): 15 s (bands at 13 k-points) and 27 s (bands at 37 k-points) on 16 vCPUs (Intel Xeon).", "r²SCAN+SOC single point with band energies (64 atoms, 16 k-points, with a search for the band edges over many further k-points): 62 s on 16 vCPUs (Intel Xeon).", "Together these used 41 vCPU-minutes.", "Of these, the runs added for a study of the band edges with spin–orbit coupling (methods run: r²SCAN, r²SCAN+SOC) used 33 vCPU-minutes.", "A calculation may also rest on runs that weren't added for it."]}}